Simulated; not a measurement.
{"formula": "CaC4O4", "space_group": "I4_1/amd", "property": "Seebeck coefficient against doping and temperature", "of": {"carriers": "holes"}, "method": {"name": "Boltzmann equation at a constant relaxation time, on r²SCAN's bands with spin–orbit coupling", "program": "The DFT code and BoltzTraP2 26.3.1", "known_error": "In our only tests with gaps over 1 eV in r²SCAN, on three oxides and TiCoSb, whose gaps reach 2.2 eV, it fell short of all 14 measured coefficients, typically by a third."}, "notes": ["BoltzTraP2 interpolated the bands from 61 k-points that symmetry leaves distinct, and misses further points near the edges by about 1 meV.", "Each mass is that of one parabolic band with as many holes and the same conductivity or Seebeck coefficient.", "The values without an axis are for grains of all orientations side by side.", "While one sign of carrier conducts, the coefficient depends on how the relaxation time changes with energy, and not on its length. The second set of values has scattering in proportion to the density of states, which in doped crystals missed measurements by more, nearly always falling short, and sometimes had the wrong sign.", "Doping only moves the Fermi level in the static crystal's bands, which is crude at 10²¹ per cm³. Phonon drag and polarons are left out, and whether the crystal can be so doped or so heated isn't calculated.", "The remaining notes are on the crystal's structure and ground state.", "The gap in r²SCAN is typically 20 to 30% too narrow, by our tests."], "caution": "Some of these results are doubtful; see the notes after them.", "values": {"net_doping_per_cm3": [1e+18, 1e+19, 1e+20, 1e+21], "seebeck_coefficient_microvolt_per_K": {"300 K": [771, 572, 374, 177], "600 K": [818, 619, 421, 221], "900 K": [844, 645, 447, 247]}, "seebeck_coefficient_with_scattering_by_density_of_states_microvolt_per_K": {"300 K": [738, 539, 341, 148], "600 K": [796, 598, 399, 200], "900 K": [828, 630, 431, 232]}, "seebeck_coefficient_by_axis_microvolt_per_K": {"a": {"300 K": [779, 581, 383, 187], "600 K": [824, 626, 427, 227], "900 K": [844, 646, 447, 246]}, "c": {"300 K": [756, 557, 359, 157], "600 K": [804, 606, 407, 208], "900 K": [843, 644, 446, 248]}}, "conductivity_over_relaxation_time_1e18_per_ohm_m_s": {"300 K": [0.0068, 0.068, 0.68, 6.4], "600 K": [0.0045, 0.045, 0.45, 4.2], "900 K": [0.003, 0.03, 0.3, 2.9]}, "conductivity_over_relaxation_time_by_axis_1e18_per_ohm_m_s": {"a": {"300 K": [0.0065, 0.065, 0.65, 6.2], "600 K": [0.0046, 0.046, 0.46, 4.3], "900 K": [0.0032, 0.032, 0.32, 3.0]}, "c": {"300 K": [0.0074, 0.074, 0.73, 6.7], "600 K": [0.0043, 0.042, 0.42, 3.8], "900 K": [0.0028, 0.028, 0.28, 2.6]}}, "fermi_level_below_the_valence_band_top_eV": {"300 K": [-0.18, -0.12, -0.06, 0.01], "600 K": [-0.41, -0.29, -0.17, -0.04], "900 K": [-0.66, -0.48, -0.3, -0.11]}, "conductivity_mass_in_electron_masses": {"300 K": [4.1, 4.1, 4.1, 4.4], "600 K": [6.3, 6.3, 6.3, 6.8], "900 K": [9.2, 9.2, 9.3, 9.9]}, "seebeck_mass_in_electron_masses": {"300 K": [8.6, 8.6, 8.5, 7.8], "600 K": [6.2, 6.2, 6.1, 5.8], "900 K": [5.0, 5.0, 5.0, 4.8]}, "highest_power_factor_over_relaxation_time_1e10_W_per_m_K2_s": {"300 K": 20, "600 K": 20, "900 K": 17}, "doping_at_that_power_factor_per_cm3": {"300 K": 9e+20, "600 K": 1e+21, "900 K": 1e+21}, "seebeck_coefficient_at_that_power_factor_microvolt_per_K": {"300 K": 183, "600 K": 221, "900 K": 247}, "gap_of_these_bands_eV": 4.29}, "structure": {"origin_choice": 2, "cell": {"a": 6.9, "c": 10.211}, "sites": [["Ca", "4a", 0, 0.75, 0.125], ["C", "8e", 0, 0.25, 0.1749], ["C", "8e", 0, 0.25, 0.3159], ["O", "16h", 0, 0.0901, 0.1162]], "relaxed_in": "r²SCAN", "starting_structure": "a calculated one from the Materials Project"}, "ground_state": {"method": "r²SCAN", "program": "dft", "energy_above_hull_meV_per_atom": 352, "magnetic_order": "none"}, "notes_on_the_results": {"notes": ["The bands have a gap of 4.29 eV, against a gap of 4.29 eV without spin–orbit coupling.", "Within 0.3 eV of their top, the valence bands have maxima at Γ (one valley, shared by 2 bands), at the zone-boundary point k = (0, 0, 1) (one valley, 0.06 eV lower), at a point near k = (0.19, 0, 0.44) (2 valleys, 0.19 eV lower), at a point near k = (0, 0, 0.42) (2 valleys, 0.20 eV lower) and further off at other points. Here k is in the reciprocal axes of the conventional cell. Valleys with a barrier of under 15 meV between them count as one.", "The highest power factor is sought among the dopings of 10¹⁷ to 10²¹ per cm³ that give the coefficient the carriers' own sign, and leave the Fermi level within 0.5 eV of the gap. At 600 and 900 K it is still rising at one of those limits."]}, "run_times": {"this_property": ["r²SCAN+SOC single point with band energies, 2 runs (18 atoms, 75 k-points): 15 s (bands at 27 k-points) and 28 s (bands at 66 k-points) on 16 vCPUs (AMD EPYC).", "BoltzTraP2, band interpolation and Boltzmann transport (18 atoms, 16 bands, 61 irreducible k-points): 7 s on 4 vCPUs (Intel Xeon).", "BoltzTraP2, band interpolation and search for valleys (18 atoms, 16 bands, 61 irreducible k-points): 2 s on 4 vCPUs (Intel Xeon).", "Together these used 12 vCPU-minutes."]}}